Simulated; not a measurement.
{"formula": "TiO2", "space_group": "I4_1/amd", "property": "surface energy and band edges", "of": {"face": "(1 0 1)", "termination": "O, with Ti at 0.73 Å beneath it as cut"}, "method": {"name": "r²SCAN on a slab, with HSE06 for the band edges that are marked so", "program": "dft", "known_error": "In our tests on ten faces, ionisation energies were on average 0.4 eV off in HSE06 and 0.8 in r²SCAN, and up to 1.1 and 1.7 too low (MgO), and seven faces' affinities 0.3 and 0.4 eV off on average, and up to 0.9 and 1.2; the surface energy is untested."}, "notes": ["The cut breaks 10.3 Ti–O (1.93 Å) bonds per nm², for the two new faces together.", "The slab is bare and stoichiometric. A learned potential (PET-OMat) chose its cut and starting positions, from which r²SCAN relaxed it, with its middle held. A reconstruction may have been missed.", "The remaining notes are on the crystal's structure and ground state.", "The gap in r²SCAN is typically 20 to 30% too narrow, by our tests."], "caution": "Some of these results are doubtful; see the notes after them.", "values": {"surface_energy_J_per_m2": 0.7, "ionisation_energy_eV": 7.58, "electron_affinity_eV": 5.06, "ionisation_energy_hse06_eV": 8.32, "electron_affinity_hse06_eV": 4.69, "gap_at_face_eV": 2.53, "tensile_surface_stress_averaged_over_directions_N_per_m": 1.9, "outer_atoms_move_out_from_slab_middle_A": {"O": -0.02}}, "measured": ["Measured on TiO2 (anatase, I41/amd): electron affinity 3.9 eV.", "Measured on TiO2 (anatase, I41/amd): electron affinity 4.2 eV.", "Measured: ionisation energy 8.07 eV ((101) face, photoelectron spectroscopy).", "Measured on TiO2 (anatase, I41/amd): mean surface energy 0.7 J/m².", "Measured on TiO2 (anatase, I41/amd): mean surface energy 0.74 J/m² (anhydrous surface)."], "structure": {"origin_choice": 2, "cell": {"a": 3.778, "c": 9.584}, "sites": [["Ti", "4a", 0, 0.75, 0.125], ["O", "8e", 0, 0.25, 0.0823]], "relaxed_in": "r²SCAN", "starting_structure": "a measured one from the Crystallography Open Database", "slab": {"atoms": 36, "thickness_A": 21.1, "surface_cell": {"a": 3.78, "b": 5.49, "gamma": 110.1}}}, "ground_state": {"method": "r²SCAN", "program": "dft", "energy_above_hull_meV_per_atom": 0, "magnetic_order": "none"}, "notes_on_the_results": {"notes": ["The surface stress isn't converged with thickness: a thinner slab gives 1.4 N/m."]}, "run_times": {"this_property": ["The learned potential PET-OMat, first guess at the structure, which DFT may not use (6 atoms): 10 s on 4 vCPUs (AMD EPYC).", "The learned potential PET-OMat, screening and relaxations of candidate slabs, 3 runs (at most 128 atoms): from 39 s (1 face) to 2.1 min (12 faces) on 16 vCPUs (Intel Xeon), summing to 3.5 min.", "r²SCAN relaxation in a fixed cell, 6 runs (cell with vacuum): from 11 s (30 atoms, 25 k-points, 2 steps) to 66 s (24 atoms, 15 k-points, 8 steps) on 16 vCPUs, summing to 4.4 min.", "r²SCAN single point, 4 runs (cell with vacuum): from 7 s (24 atoms, 24 k-points) to 17 s (54 atoms, 18 k-points) on 16 vCPUs (AMD EPYC), summing to 42 s.", "r²SCAN single point, 8 runs: from 4 s (6 atoms, 6×6×6 k-mesh) to 57 s (36 atoms, 18 k-points, cell with vacuum) on 4 vCPUs, summing to 3.2 min.", "r²SCAN single point with band energies, 3 runs (cell with vacuum): from 32 s (54 atoms, 18 k-points, bands at 21 k-points) to 58 s (36 atoms, 24 k-points, bands at 46 k-points) on 16 vCPUs, summing to 2.1 min.", "r²SCAN single point with band energies (6 atoms, 147 k-points, bands at 1 k-point): 3 s on 4 vCPUs (Intel Xeon).", "HSE06 single point with band energies (6 atoms, 147 k-points, bands at 3 k-points): 5.0 min on 16 vCPUs (AMD EPYC).", "HSE06 single point, 3 runs (cell with vacuum): from 37 s (18 atoms, 16 k-points) to 5.0 min (36 atoms, 8 k-points) on 16 vCPUs (AMD EPYC), summing to 6.9 min.", "Together these used 6.2 vCPU-hours.", "These runs were for 3 cuts of its faces together."]}}